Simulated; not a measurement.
{"formula": "KZnNpO5", "space_group": "C2/c", "property": "effective masses", "method": {"name": "r²SCAN without spin–orbit coupling or phonons, as the bare bands' conductivity masses, averaged over each edge's carriers at 300 K", "program": "The DFT code and BoltzTraP2 26.3.1"}, "notes": ["A carrier's mass is the harmonic mean over directions.", "The distance to the next band is the least at one k-point, among the states within 0.1 eV of the edge.", "Values are capped at 50 mₑ. A heavier mass is only rough, and the interpolation's noise can make it far too light.", "In reality an actinide's 5f bands are much changed by spin–orbit coupling and by correlation, which are left out, so the figures for any edge that is made of them are only a rough guide.", "Coordinates of k are in the reciprocal axes of the conventional cell.", "The remaining notes are on the crystal's structure and ground state.", "Where empty 5f levels set the gap, that in r²SCAN can be far narrower than a hybrid functional's, and we haven't tested it against measurement.", "With spin–orbit coupling a gap in r²SCAN is usually too narrow, so it needn't be nearer the real one than the gap without."], "caution": "Some of these results are doubtful; see the notes after them.", "values": {"electron_mass_mₑ": "over 50", "electron_masses_by_direction_mₑ": {"along c": "over 50", "normal to the bc plane": "over 50", "along b": "over 50"}, "electron_density_of_states_mass_mₑ": "over 50", "conduction_bottom_at": "zone-boundary point k = (0.5, 0.5, 0)", "distance_to_the_next_conduction_band_eV": 0.0, "hole_mass_mₑ": 2.1, "hole_masses_by_direction_mₑ": {"at 8° from the normal to the bc plane": 1.2, "along b": 2.6, "at 8° from c": 4.4}, "hole_density_of_states_mass_mₑ": 2.3, "effective_density_of_valence_states_at_300_K_per_cm3": 9e+19, "valence_top_at": "zone-boundary point k = (0, 1, 0)", "distance_to_the_next_valence_band_eV": 0.14}, "structure": {"cell": {"a": 7.331, "b": 9.587, "c": 8.046, "beta": 116.42}, "sites": [["K", "4e", 0, 0.3315, 0.25], ["Zn", "4e", 0, 0.6929, 0.25], ["Np", "4a", 0, 0, 0], ["O", "4e", 0, 0.0614, 0.25], ["O", "8f", 0.0861, 0.1902, 0.5995], ["O", "8f", 0.2165, 0.4368, 0.9017]], "relaxed_in": "r²SCAN", "starting_structure": "a calculated one from the Alexandria database"}, "ground_state": {"method": "r²SCAN", "program": "dft", "energy_above_hull_meV_per_atom": 101, "magnetic_order": "none"}, "notes_on_the_results": {"notes": ["The conduction band comes within 0.02 eV of its bottom at the zone-boundary point k = (0, 1, 0) too.", "Electrons, whose edge lies at the zone-boundary point k = (0.5, 0.5, 0): 240 mₑ along c, 7900 normal to the bc plane and 21000 along b, with a harmonic mean of 700. Their band comes within 0.02 eV of that edge at the zone-boundary point k = (0, 1, 0), where the gap counts as direct. Their density-of-states mass, with all bands and valleys, is 54 mₑ. At the edge's own wavevector, the next band lies 0.03 eV higher. Among the states within 0.1 eV of the edge, that vertical distance falls to zero.", "With spin–orbit coupling the conduction bottom is at Γ, so the electrons' masses may differ from these.", "With spin–orbit coupling the valence top is at Γ, so the holes' masses may differ from these.", "The gap of these bands, 1.14 eV, is well under HSE06's with spin–orbit coupling, 2.32, so their edges may be other states than the real ones, or have other shapes.", "A check of the slopes at some points suggests that the interpolation makes the electrons about 8% too heavy."], "on_the_method": {"known_error": "We have no test on bands as narrow as its electrons', whose masses depend strongly on the functional, and whose real carriers often hop as small polarons."}}, "run_times": {"this_property": ["r²SCAN single point with band energies, 5 runs (16 atoms, 45 k-points): from 8 s (bands at 72 k-points) to 30 s (bands at 294 k-points) on 16 vCPUs (Intel Xeon), summing to 93 s.", "BoltzTraP2, band interpolation and Boltzmann transport (16 atoms, 7 bands, 436 irreducible k-points): 9 s on 4 vCPUs (Intel Xeon).", "Together these used 25 vCPU-minutes."]}}